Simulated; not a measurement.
{"formula": "Y4Sb3S", "space_group": "Cmmm", "property": "plasma frequency and Fermi velocity", "method": {"name": "r²SCAN+rVV10", "program": "The DFT code and BoltzTraP2 26.3.1", "known_error": "In our tests on 28 metals, its plasma frequencies missed the measured ones by 13% in the median and were mostly too high, most of all in the magnets Fe and FeSn, at 1.7 and 2.6 times the measured."}, "notes": ["BoltzTraP2 interpolated the bands from 432 irreducible k-points. The sums over the Fermi surface are at 300 K, without spin–orbit coupling. The plasma frequency is Drude's, unscreened. All electrons are taken to have one mean free path λ, which isn't calculated. Correlations that make electrons heavier are left out."], "values": {"plasma_frequency_eV": 3.6, "rms_fermi_velocity_1e5_m_per_s": 7.5, "resistivity_times_mean_free_path_1e-16_ohm_m2": 28.5, "lowest_plasma_frequency_eV": 3.54, "highest_plasma_frequency_eV": 3.65, "resistivity_times_mean_free_path_along_best_axis_1e-16_ohm_m2": 27.6, "resistivity_times_mean_free_path_along_worst_axis_1e-16_ohm_m2": 29.1}, "structure": {"cell": {"a": 8.532, "b": 12.066, "c": 4.265}, "sites": [["Y", "4g", 0.2403, 0, 0], ["Y", "4j", 0, 0.2441, 0.5], ["Sb", "2c", 0.5, 0, 0.5], ["Sb", "4e", 0.25, 0.25, 0], ["S", "2d", 0, 0, 0.5]], "relaxed_in": "r²SCAN+rVV10", "starting_structure": "a calculated one from the Alexandria database"}, "ground_state": {"method": "r²SCAN+rVV10", "program": "dft", "energy_above_hull_meV_per_atom": 38, "magnetic_order": "none"}, "notes_on_the_results": {"notes": ["The plasma frequency is 3.65 eV along c, 3.62 along b and 3.54 along a, with a root mean square of 3.60. On their own k-mesh, these sums have 0.24 states per eV and atom at the Fermi level.", "The resistivity times λ is 27.6 × 10⁻¹⁶ Ω m² along c, 28.8 along b and 29.1 along a, with a harmonic mean of 28.5."]}, "run_times": {"this_property": ["r²SCAN+rVV10 single point with band energies, 5 runs (8 atoms, 224 k-points): from 7 s (bands at 64 k-points) to 14 s (bands at 432 k-points) on 16 vCPUs (AMD EPYC), summing to 55 s.", "BoltzTraP2, band interpolation and Boltzmann transport, 3 runs (8 atoms, 4 bands): from 3 s (168 irreducible k-points) to 4 s (432 irreducible k-points) on 4 vCPUs (Intel Xeon), summing to 11 s.", "Together these used 15 vCPU-minutes."]}}